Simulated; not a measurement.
{"material": "amorphous SiO₂/largely crystalline HfO₂ with an oxide layer of 50% Ce and 50% Zr", "family": "dipole layers between amorphous silica and largely crystalline hafnia", "design": {"dopant": "Ce", "codopant": "Zr", "share": 50}, "added_cations_1e14_per_cm2": {"Ce": 3.63, "Zr": 3.63}, "method": "Learned potentials made this structure. NEP89 quenched the two films, and PET-MAD relaxed them, and then, with every mass set to 25 u, melted the middle of the stack at 5000 K, held it at 3200 K for 4.5 ps, cooled it to 1400 K in 9 ps and then to 100 K, and relaxed it. r²SCAN at 500 eV (PAW, Γ point, dipole correction) then relaxed it for up to 12 steps, towards 0.12 eV/Å. Atoms tagged 0 stayed where the potentials put them, and those tagged 2 moved as one body. The undoped stacks' and crystalline oxides' values were calculated beforehand in the DFT code, with the same PAW files. A threshold shift is the vacuum step of a blank, which is the same stack with a layer of HfO₂, less this stack's.", "check_against_measurements": "This method missed its check: for six elements, differences between mean shifts were 0.32 V off, where 0.25 was allowed and predicting no change gives 0.44. That supports a large change's direction, and not its size. The other quantities are unchecked. No measured shift was compared for Ce. No measured shift was compared for Zr.", "limits": "There is no silicon channel, gate metal or fixed charge, and the layer was put at the interface by hand. The potentials have no explicit long-range electrostatics. PET-MAD's energies favour large dipoles more than r²SCAN's do, so it probably exaggerates differences between layers. The slab's free faces can set its gap. The melt's height is fixed by an assumed volume for each oxide, which the added thickness mostly repeats.", "note": "This is one small glass. Its step scatters from glass to glass by 0.6 to 1.2 V, depending on the layer, so only the mean of many is a prediction. A state's shares are as the DFT code divides it among the atoms, and another division would give other shares.", "zero_of_the_shifts": "The blank only adds HfO₂ to HfO₂, which should shift nothing, yet its vacuum step lies 0.26 ± 0.05 V from that of the stack with no layer, for an unknown cause. So the zero of these shifts is unsure by about that much, and those from the blank were mostly more negative than the measured ones.", "threshold_shift_of_all_cells_V": {"mean": -0.404, "standard_error": 0.06, "cells": 124, "mean_from_the_stack_with_no_layer": -0.144}, "r2SCAN": {"vacuum_step_hafnia_less_silica_eV": -1.759, "slab_gap_eV": 1.634, "highest_filled_state_shares": {"Si": 0.0, "O": 0.96, "Hf": 0.04, "Zr": 0.0, "Ce": 0.0}, "lowest_empty_state_shares": {"Si": 0.0, "O": 0.05, "Hf": 0.0, "Zr": 0.0, "Ce": 0.95}, "threshold_shift_V": 0.386, "largest_force_left_eV_per_angstrom": 0.106, "dopants": {"Ce": {"effective_coordination_number": 5.65, "oxygen_bond_angstrom": 2.284, "share_of_its_oxygens_on_Si": 0.11, "share_of_its_oxygens_on_Hf": 0.68}, "Zr": {"effective_coordination_number": 5.65, "oxygen_bond_angstrom": 2.095, "share_of_its_oxygens_on_Si": 0.24, "share_of_its_oxygens_on_Hf": 0.57}}, "Si_O_Si_bridges": 44, "oxygens_on_one_Si": 8, "O_O_bonds": 0}, "structure_from_the_learned_potentials": {"cell_angstrom": [10.5, 10.5, 29.0], "elements": "Si Si Si O Si O Si O O O O Si Si Si Si O O Si O Si Si O O Si O Si O O Si O O Si O Si O Si Si O Si Si Si O O O O O O O O Si O O O O Si O O O O O O O O O O O O O O O O O O Hf Hf O O O O O O O O O Hf O O O O O O O O Hf O O O Hf O Hf O O Hf O Hf Hf Hf O O O Hf O O Hf Hf O O Hf O O Hf Hf O O O Hf Hf O O Hf Hf O Hf O O O O Hf Hf O O Hf O O Zr O O O O O O Ce O Ce Zr O O O O O O O O Ce Ce O Zr Zr", "tags": "101111000111011101011101101001101000010001110000010101001001000001010111211112112111222122212111221211221122222222112222112121111211212112121221111111111111111111111111", "positions_angstrom": [[2.804, 6.118, 11.348], [4.583, 10.281, 6.071], [5.519, 5.923, 10.884], [8.689, 2.187, 12.298], [7.551, 8.597, 13.536], [8.383, 3.724, 10.028], [7.96, 3.932, 8.457], [3.571, 0.845, 5.313], [2.392, 4.998, 7.575], [3.202, 3.191, 13.975], [5.846, 6.902, 9.626], [10.257, 7.998, 14.449], [2.43, 1.911, 5.83], [2.755, 0.595, 11.494], [5.198, 2.944, 10.353], [3.164, 0.762, 9.907], [4.439, 0.126, 7.674], [2.866, 3.195, 12.394], [9.932, 1.533, 7.329], [8.254, 6.288, 11.737], [8.152, 2.272, 10.784], [4.322, 6.398, 11.877], [4.771, 2.489, 8.852], [0.88, 8.551, 11.672], [5.185, 4.531, 10.172], [3.667, 1.329, 8.476], [3.012, 6.347, 9.747], [2.744, 3.464, 5.402], [8.448, 7.494, 6.628], [9.15, 5.466, 12.772], [3.917, 0.223, 12.601], [3.612, 7.319, 6.358], [2.342, 4.632, 11.816], [7.721, 10.218, 5.89], [0.664, 5.128, 5.709], [2.115, 6.365, 8.407], [6.062, 6.389, 8.097], [6.114, 8.246, 14.193], [2.249, 4.91, 5.95], [8.604, 1.15, 8.183], [9.87, 1.815, 5.726], [4.222, 2.75, 11.611], [7.987, 7.825, 12.201], [6.797, 5.611, 11.791], [9.361, 3.34, 5.388], [0.924, 1.578, 5.261], [7.606, 2.42, 7.998], [9.434, 7.773, 7.906], [8.337, 8.736, 5.587], [9.899, 7.248, 9.367], [4.711, 6.505, 7.236], [6.528, 2.142, 10.785], [7.852, 10.403, 7.502], [4.473, 8.756, 16.337], [9.651, 4.77, 6.132], [9.295, 4.494, 7.704], [0.629, 6.286, 9.003], [6.132, 10.405, 5.544], [3.072, 6.178, 5.302], [8.786, 6.417, 10.196], [4.128, 8.732, 5.772], [7.008, 7.414, 7.322], [8.808, 6.131, 5.797], [6.715, 4.896, 8.086], [2.352, 7.602, 7.368], [10.415, 8.413, 10.376], [8.712, 0.802, 5.146], [1.75, 7.202, 11.891], [2.51, 1.845, 7.457], [8.811, 1.101, 9.8], [4.833, 5.252, 16.402], [1.917, 1.928, 11.98], [8.608, 1.75, 23.78], [1.29, 7.012, 19.898], [6.495, 0.044, 19.79], [5.142, 0.025, 18.314], [0.486, 3.596, 14.622], [8.578, 3.501, 21.826], [7.573, 1.799, 19.791], [10.296, 8.76, 20.258], [0.923, 8.736, 23.854], [2.337, 8.748, 19.891], [2.533, 7.074, 17.991], [10.258, 5.43, 20.25], [4.732, 5.238, 22.31], [8.612, 8.742, 23.79], [8.575, 10.489, 21.834], [3.992, 2.005, 16.338], [5.852, 3.492, 22.014], [3.362, 1.743, 23.792], [8.581, 7.0, 21.825], [5.02, 8.731, 20.165], [0.608, 6.994, 22.025], [3.858, 1.683, 18.406], [7.785, 3.68, 17.996], [7.2, 5.429, 15.339], [3.364, 8.733, 23.78], [7.322, 6.991, 23.407], [10.453, 7.108, 18.317], [9.988, 5.246, 22.312], [7.897, 10.362, 18.192], [7.622, 10.16, 13.293], [7.316, 3.496, 23.406], [3.329, 6.972, 21.832], [6.396, 6.995, 19.824], [1.253, 10.446, 19.752], [9.988, 8.741, 22.323], [3.322, 10.495, 21.836], [3.323, 3.482, 21.827], [3.362, 5.229, 23.786], [9.989, 1.744, 22.319], [0.921, 1.744, 23.849], [0.919, 5.244, 23.844], [7.32, 10.493, 23.414], [0.883, 0.086, 16.224], [0.331, 6.482, 14.566], [0.6, 3.494, 22.028], [2.073, 10.49, 23.424], [6.173, 8.739, 23.838], [0.601, 10.491, 22.04], [9.062, 5.294, 18.563], [3.885, 8.808, 18.337], [6.167, 5.242, 23.836], [0.559, 8.518, 15.811], [8.609, 5.25, 23.777], [0.963, 6.535, 16.567], [6.471, 3.505, 19.773], [5.08, 1.767, 20.198], [2.267, 5.27, 19.827], [2.072, 6.986, 23.417], [8.975, 8.731, 18.7], [10.464, 10.188, 18.149], [4.731, 1.743, 22.316], [4.986, 5.226, 20.109], [6.169, 1.749, 23.839], [5.236, 3.386, 18.196], [7.505, 8.728, 20.083], [4.74, 8.737, 22.314], [1.341, 3.426, 19.842], [5.847, 10.493, 22.03], [10.373, 1.629, 20.141], [2.072, 3.49, 23.415], [5.854, 6.988, 22.016], [7.505, 5.275, 19.95], [3.768, 5.218, 18.234], [1.75, 9.847, 11.452], [2.233, 5.049, 16.411], [9.77, 5.417, 16.604], [2.545, 10.426, 17.951], [5.138, 7.037, 18.251], [6.295, 1.522, 14.838], [6.189, 3.524, 16.005], [7.818, 7.091, 18.114], [9.19, 1.813, 18.16], [9.401, 4.739, 14.634], [10.352, 3.653, 18.538], [0.09, 8.762, 13.086], [0.852, 1.954, 16.875], [8.648, 8.095, 14.715], [9.637, 0.495, 15.336], [2.359, 1.634, 19.884], [2.32, 0.425, 14.94], [2.704, 3.425, 18.25], [4.397, 0.276, 14.682], [6.037, 7.113, 16.042], [8.299, 3.084, 15.242], [2.098, 3.147, 15.721], [8.291, 1.34, 14.094]]}, "structure_after_r2SCAN": {"cell_angstrom": [10.5, 10.5, 29.0], "elements": "Si Si Si O Si O Si O O O O Si Si Si Si O O Si O Si Si O O Si O Si O O Si O O Si O Si O Si Si O Si Si Si O O O O O O O O Si O O O O Si O O O O O O O O O O O O O O O O O O Hf Hf O O O O O O O O O Hf O O O O O O O O Hf O O O Hf O Hf O O Hf O Hf Hf Hf O O O Hf O O Hf Hf O O Hf O O Hf Hf O O O Hf Hf O O Hf Hf O Hf O O O O Hf Hf O O Hf O O Zr O O O O O O Ce O Ce Zr O O O O O O O O Ce Ce O Zr Zr", "tags": "101111000111011101011101101001101000010001110000010101001001000001010111211112112111222122212111221211221122222222112222112121111211212112121221111111111111111111111111", "positions_angstrom": [[2.764, 6.202, 11.314], [4.583, 10.281, 6.071], [5.477, 5.96, 10.865], [8.717, 2.309, 12.259], [7.457, 8.758, 13.334], [8.372, 3.758, 10.024], [7.96, 3.932, 8.457], [3.571, 0.845, 5.313], [2.392, 4.998, 7.575], [3.168, 3.4, 13.875], [5.831, 6.932, 9.617], [10.128, 8.195, 14.298], [2.43, 1.911, 5.83], [2.706, 0.673, 11.455], [5.188, 2.973, 10.338], [3.133, 0.795, 9.89], [4.439, 0.126, 7.674], [2.818, 3.296, 12.306], [9.932, 1.533, 7.329], [8.192, 6.386, 11.638], [8.144, 2.309, 10.755], [4.281, 6.431, 11.864], [4.771, 2.489, 8.852], [0.847, 8.631, 11.591], [5.18, 4.561, 10.158], [3.667, 1.329, 8.476], [3.022, 6.43, 9.729], [2.744, 3.464, 5.402], [8.448, 7.494, 6.628], [9.135, 5.6, 12.647], [3.887, 0.298, 12.53], [3.612, 7.319, 6.358], [2.274, 4.707, 11.698], [7.721, 10.218, 5.89], [0.664, 5.128, 5.709], [2.115, 6.365, 8.407], [6.062, 6.389, 8.097], [6.013, 8.385, 13.963], [2.249, 4.91, 5.95], [8.604, 1.15, 8.183], [9.87, 1.815, 5.726], [4.191, 2.809, 11.584], [7.92, 7.944, 12.037], [6.751, 5.689, 11.797], [9.361, 3.34, 5.388], [0.924, 1.578, 5.261], [7.606, 2.42, 7.998], [9.434, 7.773, 7.906], [8.337, 8.736, 5.587], [9.901, 7.235, 9.335], [4.711, 6.505, 7.236], [6.518, 2.186, 10.81], [7.852, 10.403, 7.502], [4.388, 9.025, 16.089], [9.651, 4.77, 6.132], [9.295, 4.494, 7.704], [0.633, 6.262, 9.02], [6.132, 10.405, 5.544], [3.072, 6.178, 5.302], [8.73, 6.442, 10.109], [4.128, 8.732, 5.772], [7.008, 7.414, 7.322], [8.808, 6.131, 5.797], [6.715, 4.896, 8.086], [2.352, 7.602, 7.368], [10.41, 8.433, 10.3], [8.712, 0.802, 5.146], [1.739, 7.307, 11.88], [2.51, 1.845, 7.457], [8.8, 1.118, 9.807], [4.764, 5.506, 16.141], [1.879, 2.014, 11.934], [8.507, 2.035, 23.504], [1.2, 7.29, 19.649], [6.42, 0.32, 19.515], [5.048, 0.288, 18.054], [0.453, 3.79, 14.456], [8.476, 3.785, 21.549], [7.48, 2.073, 19.488], [10.192, 9.035, 19.992], [0.822, 9.021, 23.577], [2.238, 9.027, 19.649], [2.448, 7.37, 17.736], [10.173, 5.707, 19.987], [4.631, 5.523, 22.034], [8.51, 9.027, 23.513], [8.474, 10.774, 21.557], [3.932, 2.218, 16.142], [5.751, 3.776, 21.737], [3.261, 2.027, 23.516], [8.479, 7.285, 21.548], [4.929, 9.0, 19.894], [0.506, 7.279, 21.748], [3.774, 1.943, 18.197], [7.662, 3.974, 17.755], [7.146, 5.577, 15.128], [3.262, 9.018, 23.504], [7.22, 7.276, 23.13], [10.354, 7.371, 18.076], [9.887, 5.531, 22.035], [7.789, 10.625, 17.9], [7.516, 10.323, 13.108], [7.215, 3.78, 23.13], [3.227, 7.256, 21.556], [6.299, 7.271, 19.565], [1.139, 10.728, 19.519], [9.887, 9.026, 22.046], [3.221, 10.78, 21.559], [3.222, 3.767, 21.55], [3.26, 5.514, 23.51], [9.887, 2.028, 22.042], [0.82, 2.029, 23.572], [0.817, 5.529, 23.568], [7.218, 10.778, 23.138], [0.82, 0.296, 16.038], [0.219, 6.69, 14.395], [0.499, 3.778, 21.751], [1.971, 10.774, 23.147], [6.071, 9.024, 23.561], [0.5, 10.776, 21.764], [8.959, 5.564, 18.327], [3.782, 9.062, 18.106], [6.066, 5.527, 23.559], [0.45, 8.746, 15.631], [8.507, 5.535, 23.5], [0.885, 6.771, 16.357], [6.38, 3.786, 19.517], [5.001, 2.045, 19.936], [2.163, 5.532, 19.516], [1.97, 7.27, 23.14], [8.881, 9.002, 18.428], [10.356, 10.454, 17.921], [4.63, 2.028, 22.039], [4.887, 5.507, 19.846], [6.068, 2.033, 23.563], [5.114, 3.669, 17.953], [7.42, 9.005, 19.809], [4.638, 9.022, 22.037], [1.23, 3.68, 19.574], [5.746, 10.777, 21.753], [10.277, 1.914, 19.866], [1.971, 3.774, 23.138], [5.752, 7.273, 21.739], [7.407, 5.563, 19.715], [3.672, 5.476, 17.976], [1.705, 9.932, 11.402], [2.179, 5.314, 16.194], [9.7, 5.64, 16.401], [2.446, 10.684, 17.704], [5.038, 7.297, 17.989], [6.216, 1.748, 14.686], [6.1, 3.736, 15.775], [7.714, 7.356, 17.843], [9.09, 2.093, 17.829], [9.347, 4.88, 14.493], [10.236, 3.922, 18.286], [-0.034, 8.923, 12.93], [0.723, 2.172, 16.678], [8.518, 8.29, 14.563], [9.522, 0.639, 15.217], [2.268, 1.903, 19.648], [2.234, 0.682, 14.758], [2.58, 3.654, 17.958], [4.328, 0.424, 14.604], [5.977, 7.308, 15.816], [8.276, 3.205, 15.197], [2.04, 3.372, 15.584], [8.196, 1.47, 13.994]]}, "run_times": ["melt and quench of 2 cells with the learned potential PET-MAD, 64 runs (168 atoms): 3,961 to 6,236 s each on 4 vCPUs (AMD EPYC, Intel Xeon).", "r²SCAN relaxation, 126 runs (168 atoms): 419 to 7,261 s each on 16 vCPUs (AMD EPYC, Intel Xeon).", "HSE06 single point, 4 runs (168 atoms): 572 to 2,660 s each on 16 vCPUs (AMD EPYC, Intel Xeon).", "r²SCAN relaxation, with no result as it passed its time limit: 21,604 s on 16 vCPUs (AMD EPYC)."]}